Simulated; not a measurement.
{"formula": "Cs3CeSc2S6", "space_group": "C2/m", "property": "magnetic ground state among collinear orders", "method": {"name": "r²SCAN+rVV10", "program": "dft", "known_error": "On compounds of Ce, Yb and the actinides in our tests, it told rightly whether a magnet has a net moment or is an antiferromagnet in 29 of 41, and gave moments to 30 of 43 that have no magnetic order. Its competing phases and elements may have used any of our builds. Put on one zero, their energies agreed within 0.13 meV per atom in nine of ten, but about one magnetic run in fifty ended in another state."}, "notes": ["The moments are spins alone, and a site's is that within a sphere whose radius is about 0.4 of its atom's shortest bond.", "r²SCAN leaves the 4f electron of trivalent Ce at the Fermi level, which can make an insulator a metal. A partly filled 4f shell has several states in r²SCAN, and a calculation can end in one that is up to 0.1 eV per atom above the lowest.", "Beside the open 4f shell of trivalent Ce, Eu or Yb, the gap in r²SCAN+rVV10 usually opens at the 4f levels, and was 4 to 8 times too narrow in our tests on five oxides.", "The moment on Ce is the spin alone, without the orbital moment, which opposes the spin and is usually larger."], "caution": "Some of these results are doubtful; see the notes after them.", "values": {"magnetic_order": "ferromagnetic", "kind_of_order_is_decided_in_this_method": false, "net_moment_μB_per_formula_unit": 1.0, "magnetisation_T": 0.035, "site_moments_μB": {"Ce": 0.99}, "list_of_orders": [{"order": "spins opposed in 2/3 of the Ce–Ce pairs at 6.91 Å and none at 8.30 Å", "energy_meV_per_magnetic_atom": -0.2}, {"order": "spins opposed in 2/3 of the Ce–Ce pairs at 6.91 Å and all at 8.30 Å", "energy_meV_per_magnetic_atom": -0.1}, {"order": "spins opposed in none of the Ce–Ce pairs at 6.91 Å and all at 8.30 Å", "energy_meV_per_magnetic_atom": 0.0}, {"order": "parallel spins", "energy_meV_per_magnetic_atom": 0}]}, "structure": {"cell": {"a": 6.912, "b": 11.968, "c": 8.296, "beta": 106.15}, "sites": [["Cs", "2a", 0, 0, 0], ["Cs", "4g", 0, 0.337, 0], ["Ce", "2d", 0, 0.5, 0.5], ["Sc", "4h", 0, 0.1668, 0.5], ["S", "4i", 0.2034, 0, 0.6771], ["S", "8j", 0.2376, 0.3221, 0.6788]], "relaxed_in": "r²SCAN+rVV10", "starting_structure": "a calculated one from the Alexandria database"}, "ground_state": {"method": "r²SCAN+rVV10", "program": "dft", "energy_above_hull_meV_per_atom": 22}, "notes_on_the_results": {"notes": ["By their coarse meshes of k-points, the list's energies can be several meV off.", "The lowest orders that were compared lie within 1 meV per magnetic atom of each other, so in this method the crystal would order only below about 10 K, if at all, unless other pairs of spins couple more strongly.", "The magnetic order is undecided, since the lowest states are too close to rank with confidence. One of them has opposed spins and no net moment, and the values are for another.", "This is the lowest state found from seven collinear starts. The list's distances and energies, per Ce, are from rougher runs with fewer k-points, on the structure relaxed from parallel spins. With the full k-points, and relaxed only where that promised a gain, the best other state lies 0.2 meV per Ce higher. The list leaves out the state without moments, which lies at +596."]}}